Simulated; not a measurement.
{"film": "Mo", "face": "Mo(110)", "precursor": "Mo(PhEt)2", "co_reactants": ["O2", "CH3OH"], "abbreviations": {"PhEt": "ethylbenzene, C8H10"}, "about": "A calculated cycle of thermal atomic layer deposition (ALD), in growth on one face of the film itself, so it says nothing of nucleation on another material. Its values are calculated, and use a measurement only where they say so. The precursor and the process may never have been tried, and volatility wasn't calculated. * marks an adsorbed species, (g) a gas and (s) a solid. Formulas show which atoms are joined, and no multiple bonds.", "caveat": "In rev-vdW-DF2's tests of this slab with Cl, CO and an adatom, a finer k-mesh than the energies' moved an energy of adsorption by up to 0.03 eV (1.5%), a wider cell (where the site was the same) by 0.02 eV (0.8%), and more held layers by 0.02 eV (0.9%), where the percentages are of those energies' mean size. ", "series": ["Thermal ALD on Mo(110) with O2 and then CH3OH, in which the metal's precursor changes", "Thermal ALD on Mo(110) from Mo(PhEt)2, in which the co-reactant changes", "Thermal ALD from Mo(PhEt)2 and O2 and then CH3OH, in which the film or its face changes"], "conditions": "Mo(PhEt)2 at 10 Pa for 2 s, then O2 at 100 Pa for 10 s, then CH3OH at 100 Pa for 10 s, each followed by 5 s in vacuum.", "method": {"slab": "The slab was cut from the crystal at rev-vdW-DF2's lattice (a = 3.149 Å), and is 6.7 Å thick, with its lowest 50% of atoms held.", "dft": "Plane-wave PAW DFT in our DFT code. Each adsorbed fragment and each step was calculated alone on a slab about 11 to 14 Å wide. Learned potentials proposed poses and paths, and rev-vdW-DF2 gave the structures and the adsorbates' harmonic vibrations. r²SCAN+rVV10, optB88-vdW and RPBE are single points on those. optB88-vdW is close kin to rev-vdW-DF2, so their agreement shows little. RPBE has no dispersion, and can leave a molecule unbound on those structures, which acts as a false barrier to its landing, so its kinetics means little for bulky precursors.", "network": "The steps were listed by rule: the loss of each ligand, the scissions of small fragments, chosen transfers of H and of ligands, and the ways to volatile products. A step outside that list may be faster. A metal complex or silane that any of our cycles doses is taken only in the pose in which it lands, even where a step makes it on the face. Some have a form that is lower by 0.2 to about 2 eV, so such a step can be far too slow. A larger ligand breaks down only by the one or two routes that a rough search with the learned potential PET-MAD found easiest, and takes H in one order. That choice matters: for one Ru precursor, adding other cycles' carbon fragments cut the growth 7 to 600 times, and the precursor's own deposition thousands of times.", "rates": "Harmonic transition-state theory, on the adsorbates' own modes less a saddle's lowest, with those under 50 cm⁻¹ raised to that, and ideal gases with their full entropy. There's no tunnelling, and equivalent paths count once. Diffusion and a molecule's landing in its adsorbed state are assumed to have no barrier. An atom joins or leaves a solid, with no barrier, as a bare adatom. On a flat face a lone one usually lies well above the solid, so the last ligand may leave more easily at a real step or island. A metal atom can also do so with one of the face's O, as at a kink, and in a further run with one halogen. Either can give etching, which may or may not be real. Where DFT's layers of a compound film's own elements, or of Al or Zn, gather into islands, atoms also pass straight between those and the solids, which can speed etching as well as growth, though a step's values are a lone adatom's. Other atoms first have to leave theirs.", "simulation": "Our own mean-field rate equations, with 15 sites a nm² and nothing fitted to measurements, ran from the clean face for up to 100 cycles. Residues can go on building up for thousands, so even a growth that isn't marked as still changing may later fall, or stop. By-products never return, one with a metal, Si or B but no C or H leaves no faster than its vapour pressure in that functional allows (where it isn't also a reactant, and the calculated solids and 100 Pa of O2 can make it up; RPBE's is often many powers of ten above the others', and can give false etching), and the face keeps its structure. In a cycle, residues stay on top and block the face, and a solid that their chemical potentials favour is only noted. The precursor was also run by itself, on the steps that all its cycles on this face share, and once more with its metal's carbides, nitrides, oxides and phosphides free to grow and one atomic layer of the film within reach. Any carbon of its own can also become graphite, with no barrier, in a third such run, and in no other. In those three its own O, and its N except on a nitride, are crowded as its other fragments are. No other solid has a surface of its own, so the model can miss the growth of an oxide that ends a real window. The cycles ended sooner only where they repeated exactly, or were very slow to integrate. Any others are marked as still changing if their deposit varied by over 5% plus 0.005 atoms a nm² in the last 30, unless they swing. A swing's mean can depend on the time steps. Bare foreign adatoms that are under 1e-20 a site name no solid, unless the face also holds islands of them, or bare carbon chains.", "crowding": "A fragment's binding weakens as in DFT's layers of it, or of one with the same two or more atoms other than H, and steeply beyond the densest, which a small cell can make too sharp for a large ligand. Any other, and NH3, is raised by the layer's spreading pressure times its van der Waals footprint, and if it's volatile by at most its binding. Any attraction in DFT's layers is left out, unless single atoms gather into islands. A gas with a calculated vapour pressure counts as volatile above 1e-4 Pa, a sharp switch that can itself start or stop the growth. Only this cycle's own layers lend their curves, so another cycle on this face may crowd the same fragment differently. A molecule that may lie on top of the layer takes almost no room, so one that evaporates slowly can pile up past a layer. A metal complex's saddle is raised as its reactants are, and any other by the mean of its two sides. There are no hydrogen bonds between unlike species, so NH3 and H2O are hindered too much. In 5678 of our rev-vdW-DF2 calculations of a fragment or a saddle in a layer of another, made after this rule was chosen, the mean rise was 0.52 eV, and 0.80 eV by this rule, whose mean error was 0.50 eV (77% of the rises' mean size). 40% of those layers were of O, CO, Cl or F, and 75% on pure metals. A full layer can jam, since a step's products need their whole size in it, which can give a false lack of growth. Growth can be very sensitive to those sizes: making one residue 7% smaller cut one cycle's a hundredfold, and giving fragments that differ only in H their own sizes, in place of one, moved some onsets by over 200 K, in several functionals alike. The model also assumes that H crowds only H, that bare metal atoms crowd only each other, that a co-reactant's own O, N, halogen, Si, B, Al or Zn species crowd only each other (but for O beside a halide or oxide precursor), and that all the rest crowd each other. In DFT's layers those groups do crowd each other. The assumption stands in for a real layer's defects and for reactions on top of it, so the groups' amounts can add up to more than a real face holds. One further run has a single group. Where a layer was calculated in two cells, and its lone fragment binds more strongly in the wider one than in the narrower, that gain is left out, as is any smaller repulsion."}, "checks_against_measurements": ["This model missed our pass mark against published processes (70% of each outcome right, and temperatures within 50 K, better than guessing their median and 75% in order). So did an earlier version, whose cases guided its changes. It ran at its own doses, on flat faces, and is fitted to no case, but wasn't built blind to any. Growth counted, self-limited or not, at any temperature that the paper tried, unless one foreign solid stayed favoured. The figures are rev-vdW-DF2's. Its new cases are too few for a pass. Of 6 processes that grew the metal, it grew it in 3, but all of those are just old cases with one more dose. In 6 that grew an oxide or a nitride, it grew no metal, but nothing else either. For 7 precursors, its temperatures of decomposition were a mean 219 K from the published ones (42% of the absolute temperature; +162 K with its sign), or 120 K (23%; +40 K) if their carbon can become graphite, against 85 K for guessing their median. Many of the published ones are only upper bounds, and one is disputed. On the old cases, which are no test of the changes, it grew the metal in 19 of the 24 that did (RPBE in 4, and rev-vdW-DF2 in 2 if every adsorbate crowds every other), and wrongly in 3 of the 11 that didn't. It was off by 78 K (16%; +58 K) in 18 lowest reported temperatures of growth, against 47 K for guessing, and by 267 K (50%; +255 K) in 8 of decomposition, or 126 K (24%; +37 K) with graphite, against 86 K. Temperatures outside 50 to 650 °C count as those ends, and without graphite 9 of the 15 precursors didn't decompose below 650 °C. Most of the processes that grew the metal burn the ligands of Ru, Rh or Ir, and none confirms the model's growth from a chloride, or of a silicide or an aluminide.", "Against the tabulated enthalpies of 26 whole reactions of 12 precursors (halides, carbonyls and RuO₄), for each molecule of precursor, the mean absolute error was 1.57 eV (47% of the mean size) in rev-vdW-DF2, 1.59 (47%) in r²SCAN+rVV10, 1.94 (57%) in optB88-vdW and 1.76 (52%) in RPBE. Every one was too far uphill in every method, so the methods' spread doesn't show this error. VASP repeated three of them in all but RPBE, and was a further 0.05 to 0.36 eV uphill (2% to 13% of the error). In rev-vdW-DF2, 93 differences between them of over 0.3 eV (5.1 on average) were 15% off, and 95% had the right sign. So rev-vdW-DF2 missed our pass mark (0.5 eV and 15%). For 3 that burn two precursors' ligands, the mean absolute error was 5.53 eV (8.9% of the mean size) in rev-vdW-DF2, 4.46 (7.1%) in r²SCAN+rVV10, 5.67 (9.1%) in optB88-vdW and 4.88 (7.8%) in RPBE. So rev-vdW-DF2 missed our pass mark (the same).", "Against 15 barriers of small molecules on Ru, Rh, Ir and NiAl, derived from measurements (three are those of functionals that match molecular beams, one of them RPBE), the mean absolute error was 0.41 eV (46% of the mean size) in rev-vdW-DF2, 0.50 (55%) in r²SCAN+rVV10, 0.35 (39%) in optB88-vdW and 0.16 (18%) in RPBE. On average rev-vdW-DF2 put the 7 from the gas 0.56 eV (77%) too low, the 5 splittings on the surface 0.29 eV (31%) too low and the 3 recombinations 0.28 eV (22%) too high. In rev-vdW-DF2, 29 differences between them of over 0.2 eV (0.87 on average) were 58% off, and 86% had the right sign. So rev-vdW-DF2 missed our pass mark (0.2 eV and 25%, with differences under 50% off and 85% right in sign). RPBE met it. Trends between faces are barely tested. No measured case had a halogen, a precursor or a large ligand, or was on Mo or a silicide.", "Against 9 binding energies of H, O and small molecules on Ru, Rh and Ir, derived from measurements, the mean absolute error was 0.33 eV (29% of the mean size) in rev-vdW-DF2, 0.49 (43%) in r²SCAN+rVV10, 0.33 (29%) in optB88-vdW and 0.29 (25%) in RPBE. In rev-vdW-DF2, all of them were too strong. RPBE's error is mostly that of NH₃ and two alkanes, which it binds too weakly or not at all. In rev-vdW-DF2, 7 differences between them of over 0.2 eV (0.61 on average) were 25% off, and 100% had the right sign. So rev-vdW-DF2 missed our pass mark (0.2 eV and 25%, with differences under 50% off and 85% right in sign). Trends between faces are barely tested. No measured case had a halogen, a precursor or a large ligand, or was on Mo or a compound."], "this_network": {"fragments": 86, "steps": {"with a saddle": 143, "with no saddle on their lowest proposed path": 1, "with an estimated top": 5}, "layers": 11}, "how_steps_are_given": "Each functional's list is the reaction energy and the barrier (electronic, in eV), and log10 of the rate constant per second at 200, 300 and 400 °C. All are for the bare face, and count from reactants that lie apart, so crowding changes them. A rate is the constant times each reactant's coverage, and a landing's is for one site at its dose's pressure. The bonds and the prefactor are rev-vdW-DF2's, and the prefactor goes with the electronic barrier at 300 °C. The lists of fastest steps rank only scissions, chosen transfers and desorption, and not additions or most other reverse steps, which may be faster.", "cycle": {"simulation": "rev-vdW-DF2's at 200 °C", "outcome": "self-limited growth", "its last cycle's balance for each Mo atom, to two figures, without traces but with side reactions, which an endless supply of gas can make huge": "Mo(PhEt)2(g) + 2200 CH3OH(g) + 30 O2(g) → Mo(s) + 45 CO2(g) + 2100 CO(g) + 4400 H2(g)", "route": "One closed route along that cycle's net flows, for one unit of Mo. Others run beside it, so its net reaction needn't be the balance. On balance this route takes up no CH3OH.", "net": {"reaction": "Mo(PhEt)2(g) + 16 O2(g) → Mo(s) + 16 CO2(g) + 10 H2(g)", "electronic energy, and free energy at 200, 300 and 400 °C with each gas at 1 bar, in eV": {"rev-vdW-DF2": [-62.22, -68.51, -69.53, -70.59], "r²SCAN+rVV10": [-60.78, -67.07, -68.09, -69.15], "optB88-vdW": [-62.63, -68.92, -69.94, -71.0], "RPBE": [-62.05, -68.33, -69.35, -70.41]}, "agreement": "The functionals agree on the sign at 300 °C, where they differ by up to 1.85 eV, or 3% of its mean size.", "by_other_methods": {"about": "Enthalpy at 298 K, partly from measurement. The gases and the solid's free atoms are in each method, in Gaussians, with rev-vdW-DF2's vibrations. The atoms condense by their elements' measured enthalpies of sublimation (CRC Handbook, 2000), and a compound forms from its elements in rev-vdW-DF2. It has no spin–orbit coupling, whose lowering of a heavy atom would put deposition further downhill. No rate or simulation uses it. Against the tabulated enthalpies of 12 reductions of gaseous halides and oxides by H₂, the mean absolute error was 0.46 eV (20% of the mean size) in ωB97M-V, 0.55 (23%) in ωB97M(2) and 0.35 (15%) in CCSD(T). So ωB97M-V missed our pass mark (0.5 eV and 15%). On the 26 reactions by which the slabs' methods were checked, the mean absolute error was 0.72 eV (21% of the mean size) in ωB97M-V, 0.85 (25%) in ωB97M(2) and 0.32 (9.4%) in CCSD(T). On the 3 that burn ligands, the mean absolute error was 1.68 eV (2.7% of the mean size) in ωB97M-V, 1.68 (2.7%) in ωB97M(2) and 0.32 (2.1%) in CCSD(T) (on the 1 that gave a value). No scored case had Rh or Ir.", "enthalpy_at_25_°C_eV": {"CCSD(T)": -66.8, "ωB97M-V": -65.93, "ωB97M(2)": -65.71}}}, "doses": [{"dose": "Mo(PhEt)2", "sum": "Mo(PhEt)2(g) → Mo(s) + 2 cyclo[C(CCH)CCHCHCHCH]* + 5 H2(g)", "steps": [{"step": "Mo(PhEt)2(g) → Mo(PhEt)2*", "rev-vdW-DF2": [-2.2, 0.0, 3.7, 3.6, 3.6], "r²SCAN+rVV10": [-2.51, 0.0, 3.7, 3.6, 3.6], "optB88-vdW": [-2.11, 0.0, 3.7, 3.6, 3.6], "RPBE": [0.21, 0.21, -3.6, -3.2, -2.9]}, {"step": "Mo(PhEt)2* → Mo(cyclo[C(CHCH3)CHCHCHCHCH])(PhEt)* + H*", "rev-vdW-DF2": [-3.53, 0.38, 10.5, 11.1, 11.5], "r²SCAN+rVV10": [-3.86, 0.4, 10.4, 10.9, 11.4], "optB88-vdW": [-3.21, 0.44, 9.9, 10.5, 11.0], "RPBE": [-2.18, 0.46, 9.7, 10.4, 10.9], "bonds_at_the_saddle": "C–H 1.47 Å", "log10_prefactor": 14.4}, {"step": "Mo(cyclo[C(CHCH3)CHCHCHCHCH])(PhEt)* → Mo(PhEt)* + cyclo[C(CHCH3)CHCHCHCHCH]*", "rev-vdW-DF2": [-0.51, 0.75, 4.5, 6.1, 7.2], "r²SCAN+rVV10": [-0.55, 0.85, 3.5, 5.2, 6.5], "optB88-vdW": [-0.59, 0.53, 6.9, 8.1, 8.9], "RPBE": [-0.69, 0.08, 11.6, 12.0, 12.2], "bonds_at_the_saddle": "Mo–C 2.95 Å", "log10_prefactor": 12.7}, {"step": "Mo(PhEt)* → Mo(cyclo[C(CHCH3)CHCHCHCHCH])* + H*", "rev-vdW-DF2": [-0.53, 0.46, 9.0, 9.6, 10.1], "r²SCAN+rVV10": [-0.67, 0.41, 9.6, 10.1, 10.5], "optB88-vdW": [-0.4, 0.55, 8.1, 8.9, 9.4], "RPBE": [-0.12, 0.72, 6.2, 7.3, 8.1], "bonds_at_the_saddle": "C–H 1.44 Å", "log10_prefactor": 13.7}, {"step": "Mo(cyclo[C(CHCH3)CHCHCHCHCH])* → Mo* + cyclo[C(CHCH3)CHCHCHCHCH]*", "rev-vdW-DF2": [-0.16, 0.58, 7.0, 8.1, 8.9], "r²SCAN+rVV10": [-0.16, 0.63, 6.5, 7.7, 8.5], "optB88-vdW": [-0.22, 0.49, 8.0, 8.9, 9.6], "RPBE": [-0.3, 0.49, 8.0, 8.9, 9.6], "bonds_at_the_saddle": "Mo–C 2.98 Å", "log10_prefactor": 13.2}, {"step": "cyclo[C(CHCH3)CHCHCHCHCH]* → cyclo[C(CHCH2)CHCHCHCHCH]* + H*", "times": "2", "rev-vdW-DF2": [-0.69, 0.33, 10.6, 11.0, 11.3], "r²SCAN+rVV10": [-0.75, 0.36, 10.3, 10.8, 11.1], "optB88-vdW": [-0.66, 0.39, 9.9, 10.5, 10.8], "RPBE": [-0.6, 0.41, 9.8, 10.3, 10.7], "bonds_at_the_saddle": "C–H 1.52 Å", "log10_prefactor": 13.9}, {"step": "cyclo[C(CHCH2)CHCHCHCHCH]* → cyclo[C(CHCH)CHCHCHCHCH]* + H*", "times": "2", "rev-vdW-DF2": [-0.29, 0.62, 7.9, 8.8, 9.5], "r²SCAN+rVV10": [-0.33, 0.67, 7.3, 8.4, 9.1], "optB88-vdW": [-0.23, 0.65, 7.5, 8.5, 9.3], "RPBE": [-0.22, 0.66, 7.4, 8.5, 9.2], "bonds_at_the_saddle": "C–H 1.67 Å", "log10_prefactor": 14.3}, {"step": "cyclo[C(CHCH)CHCHCHCHCH]* → cyclo[C(CCH)CHCHCHCHCH]* + H*", "times": "2", "rev-vdW-DF2": [-0.64, 0.48, 9.3, 10.0, 10.5], "r²SCAN+rVV10": [-0.74, 0.46, 9.4, 10.1, 10.6], "optB88-vdW": [-0.57, 0.56, 8.5, 9.3, 9.9], "RPBE": [-0.62, 0.51, 8.9, 9.7, 10.2], "bonds_at_the_saddle": "C–H 1.48 Å", "log10_prefactor": 14.2}, {"step": "cyclo[C(CCH)CHCHCHCHCH]* → cyclo[C(CCH)CCHCHCHCH]* + H*", "times": "2", "rev-vdW-DF2": [0.17, 1.01, 3.8, 5.4, 6.6], "r²SCAN+rVV10": [0.15, 1.07, 3.1, 4.9, 6.1], "optB88-vdW": [0.18, 1.07, 3.1, 4.9, 6.1], "RPBE": [0.2, 1.06, 3.2, 4.9, 6.2], "bonds_at_the_saddle": "C–H 1.57 Å", "log10_prefactor": 14.3}, {"step": "2 H* → H2*, with no saddle by assumption", "times": "5", "note": "Many starts of H2* fell apart as they relaxed on the learned potential PET-MAD, so the simulation lets it split and rejoin with no saddle, beside any path that has one. DFT didn't test that.", "reaction_energy_eV": {"rev-vdW-DF2": 1.01, "r²SCAN+rVV10": 1.13, "optB88-vdW": 0.99, "RPBE": 0.95}}, {"step": "H2* → H2(g)", "times": "5", "rev-vdW-DF2": [0.4, 0.4, 10.5, 11.1, 11.6], "r²SCAN+rVV10": [0.49, 0.49, 9.5, 10.3, 10.9], "optB88-vdW": [0.35, 0.35, 11.0, 11.6, 11.9], "RPBE": [0.21, 0.21, 12.6, 12.8, 13.0], "log10_prefactor": 14.7}, {"step": "Mo* → Mo(s)", "reaction_energy_eV": {"rev-vdW-DF2": -1.12, "r²SCAN+rVV10": -1.18, "optB88-vdW": -1.03, "RPBE": -0.99}}]}, {"dose": "O2", "sum": "2 cyclo[C(CCH)CCHCHCHCH]* + 16 O2(g) → 16 CO2(g) + 5 H2(g)", "steps": [{"step": "cyclo[C(CCH)CCHCHCHCH]* → cyclo[C(C)CCHCHCHCH]* + CH*", "times": "2", "rev-vdW-DF2": [-0.04, 1.12, 1.8, 3.8, 5.2], "r²SCAN+rVV10": [-0.11, 1.16, 1.3, 3.4, 4.8], "optB88-vdW": [-0.08, 1.12, 1.8, 3.8, 5.2], "RPBE": [-0.06, 1.15, 1.5, 3.5, 5.0], "bonds_at_the_saddle": "C–C 2.04 Å", "log10_prefactor": 13.6}, {"step": "cyclo[C(C)CCHCHCHCH]* → CCHCHCHCHCC*", "times": "2", "rev-vdW-DF2": [-0.69, 0.92, 3.9, 5.6, 6.7], "r²SCAN+rVV10": [-0.86, 0.89, 4.2, 5.8, 6.9], "optB88-vdW": [-0.68, 0.97, 3.3, 5.1, 6.3], "RPBE": [-0.73, 0.92, 3.9, 5.5, 6.7], "bonds_at_the_saddle": "C–C 1.89 Å", "log10_prefactor": 13.6}, {"step": "CCHCHCHCHCC* → CCHCHCCHCC* + H*", "times": "2", "rev-vdW-DF2": [-0.28, 0.6, 8.3, 9.2, 9.9], "r²SCAN+rVV10": [-0.36, 0.61, 8.2, 9.1, 9.8], "optB88-vdW": [-0.27, 0.66, 7.6, 8.6, 9.4], "RPBE": [-0.26, 0.65, 7.7, 8.8, 9.5], "bonds_at_the_saddle": "C–H 1.61 Å", "log10_prefactor": 14.4}, {"step": "CCHCHCCHCC* → CHCCHCC* + CHC*", "times": "2", "rev-vdW-DF2": [-0.62, 0.95, 4.0, 5.6, 6.7], "r²SCAN+rVV10": [-0.67, 0.96, 3.9, 5.5, 6.6], "optB88-vdW": [-0.53, 1.09, 2.5, 4.4, 5.7], "RPBE": [-0.6, 1.09, 2.5, 4.3, 5.6], "bonds_at_the_saddle": "C–C 1.80 Å", "log10_prefactor": 13.9}, {"step": "CHCCHCC* → CHCCH* + C2*", "times": "2", "rev-vdW-DF2": [-0.47, 0.92, 3.7, 5.3, 6.5], "r²SCAN+rVV10": [-0.61, 0.87, 4.2, 5.7, 6.8], "optB88-vdW": [-0.46, 0.97, 3.2, 4.9, 6.1], "RPBE": [-0.43, 1.02, 2.7, 4.5, 5.7], "bonds_at_the_saddle": "C–C 2.06 Å", "log10_prefactor": 13.4}, {"step": "CHCCH* → CHC* + CH*", "times": "2", "rev-vdW-DF2": [-0.78, 0.51, 7.9, 8.9, 9.5], "r²SCAN+rVV10": [-0.92, 0.51, 8.0, 8.9, 9.6], "optB88-vdW": [-0.83, 0.51, 8.0, 9.0, 9.6], "RPBE": [-0.83, 0.5, 8.1, 9.0, 9.6], "bonds_at_the_saddle": "C–C 1.96 Å", "log10_prefactor": 13.4}, {"step": "O2(g) → O2*", "times": "16", "rev-vdW-DF2": [-1.65, 0.0, 5.2, 5.1, 5.1], "r²SCAN+rVV10": [-1.42, 0.0, 5.2, 5.1, 5.1], "optB88-vdW": [-1.7, 0.0, 5.2, 5.1, 5.1], "RPBE": [-1.24, 0.0, 5.2, 5.1, 5.1]}, {"step": "CHC* → C2* + H*", "times": "4", "rev-vdW-DF2": [-0.15, 1.0, 3.8, 5.5, 6.6], "r²SCAN+rVV10": [-0.21, 1.02, 3.6, 5.3, 6.5], "optB88-vdW": [-0.14, 1.05, 3.3, 5.1, 6.3], "RPBE": [-0.1, 1.05, 3.3, 5.0, 6.3], "bonds_at_the_saddle": "C–H 1.39 Å", "log10_prefactor": 14.3}, {"step": "O2* → 2 O*, with no saddle by assumption", "times": "16", "note": "Many starts of O2* fell apart as they relaxed on the learned potential PET-MAD, so the simulation lets it split and rejoin with no saddle, beside any path that has one. DFT didn't test that.", "reaction_energy_eV": {"rev-vdW-DF2": -6.85, "r²SCAN+rVV10": -7.38, "optB88-vdW": -6.89, "RPBE": -6.29}}, {"step": "C2* + O* → CCO*", "times": "6", "rev-vdW-DF2": [2.17, 2.7, -15.2, -10.2, -6.7], "r²SCAN+rVV10": [2.36, 2.87, -17.0, -11.7, -8.0], "optB88-vdW": [2.22, 2.74, -15.7, -10.6, -7.0], "RPBE": [1.98, 2.7, -15.2, -10.2, -6.7], "bonds_at_the_saddle": "C–O 1.58 Å", "log10_prefactor": 13.5}, {"step": "CCO* → CO* + C*", "times": "6", "rev-vdW-DF2": [-0.3, 0.84, 4.9, 6.4, 7.5], "r²SCAN+rVV10": [-0.37, 0.89, 4.4, 6.1, 7.2], "optB88-vdW": [-0.3, 0.79, 5.4, 6.9, 7.9], "RPBE": [-0.23, 0.64, 7.0, 8.2, 9.1], "bonds_at_the_saddle": "C–C 1.78 Å", "log10_prefactor": 13.9}, {"step": "CH* + O* → HCO*", "times": "4", "rev-vdW-DF2": [1.84, 2.14, -9.7, -5.7, -2.9], "r²SCAN+rVV10": [2.01, 2.3, -11.4, -7.1, -4.1], "optB88-vdW": [1.86, 2.13, -9.7, -5.7, -2.9], "RPBE": [1.83, 2.15, -9.9, -5.8, -3.0], "bonds_at_the_saddle": "C–O 1.76 Å", "log10_prefactor": 13.1}, {"step": "HCO* → CO* + H*", "times": "4", "rev-vdW-DF2": [-0.12, 0.67, 7.5, 8.6, 9.4], "r²SCAN+rVV10": [-0.16, 0.69, 7.3, 8.4, 9.2], "optB88-vdW": [-0.1, 0.7, 7.2, 8.3, 9.2], "RPBE": [-0.27, 0.53, 9.0, 9.8, 10.4], "bonds_at_the_saddle": "C–H 1.42 Å", "log10_prefactor": 14.5}, {"step": "C* + O* → CO*", "times": "6", "rev-vdW-DF2": [1.73, 2.56, -13.8, -9.0, -5.7], "r²SCAN+rVV10": [1.88, 2.79, -16.1, -11.0, -7.4], "optB88-vdW": [1.71, 2.54, -13.5, -8.8, -5.5], "RPBE": [1.4, 2.42, -12.3, -7.8, -4.7], "bonds_at_the_saddle": "C–O 1.88 Å", "log10_prefactor": 13.5}, {"step": "CO* + O* → CO2*", "times": "16", "rev-vdW-DF2": [1.47, 1.74, -5.9, -2.7, -0.4], "r²SCAN+rVV10": [1.56, 1.86, -7.2, -3.8, -1.3], "optB88-vdW": [1.51, 1.76, -6.1, -2.8, -0.5], "RPBE": [1.58, 1.77, -6.2, -2.9, -0.6], "bonds_at_the_saddle": "C–O 1.66 Å", "log10_prefactor": 12.6}, {"step": "CO2* → CO2(g)", "times": "16", "rev-vdW-DF2": [1.55, 1.55, 0.1, 3.0, 5.0], "r²SCAN+rVV10": [1.77, 1.77, -2.2, 1.0, 3.3], "optB88-vdW": [1.54, 1.54, 0.2, 3.1, 5.1], "RPBE": [0.58, 0.58, 10.5, 11.6, 12.3], "log10_prefactor": 16.7}, {"step": "2 H* → H2*, with no saddle by assumption", "times": "5", "values": "as above"}, {"step": "H2* → H2(g)", "times": "5", "values": "as above"}]}]}, "competing_reactions": {"fastest_steps_of_each_reactant_and_ligand": {"Mo(PhEt)2*": [{"step": "Mo(PhEt)2* → Mo(cyclo[C(CHCH3)CHCHCHCHCH])(PhEt)* + H*", "values": "as above"}, {"step": "Mo(PhEt)2* → Mo(PhEt)* + PhEt*", "note": "Its top isn't a converged saddle, but is held where a learned potential's was.", "rev-vdW-DF2": [-3.34, 1.6, 3.4, 4.7], "r²SCAN+rVV10": [-3.56, 1.04, 2.1, 3.8, 5.1], "optB88-vdW": [-3.21, 1.09, 1.4, 3.3, 4.6], "RPBE": [-2.56, 1.12, 1.1, 3.1, 4.4], "log10_prefactor": 12.9}, {"step": "Mo(PhEt)2* + O* → Mo(cyclo[C(CHCH3)CHCHCHCHCH])(PhEt)* + OH*", "rev-vdW-DF2": [-2.42, 1.31, 0.2, 2.4, 4.0], "r²SCAN+rVV10": [-2.69, 1.37, -0.5, 1.9, 3.6], "optB88-vdW": [-2.09, 1.42, -0.9, 1.5, 3.2], "RPBE": [-1.07, 1.42, -0.9, 1.5, 3.2], "bonds_at_the_saddle": "C–H 1.47 Å, H–O 1.20 Å", "log10_prefactor": 14.0}, {"step": "Mo(PhEt)2* → Mo(PhEt)2(g)", "rev-vdW-DF2": [2.2, 2.2, -5.5, -1.3, 1.5], "r²SCAN+rVV10": [2.51, 2.51, -8.9, -4.1, -0.8], "optB88-vdW": [2.11, 2.11, -4.5, -0.5, 2.2], "RPBE": [-0.21, 0.0, 13.0, 13.1, 13.1], "log10_prefactor": 18.0}], "O2*": [{"step": "O2* → 2 O*", "rev-vdW-DF2": [-6.85, 0.08, 11.6, 11.7, 11.8], "r²SCAN+rVV10": [-7.38, 0.05, 11.9, 12.0, 12.1], "optB88-vdW": [-6.89, 0.08, 11.6, 11.8, 11.9], "RPBE": [-6.29, 0.14, 11.0, 11.2, 11.4], "bonds_at_the_saddle": "O–O 1.30 Å", "log10_prefactor": 12.4}, {"step": "O2* → O2(g)", "rev-vdW-DF2": [1.65, 1.65, -1.2, 1.7, 3.7], "r²SCAN+rVV10": [1.42, 1.42, 1.2, 3.7, 5.4], "optB88-vdW": [1.7, 1.7, -1.8, 1.2, 3.3], "RPBE": [1.24, 1.24, 3.1, 5.3, 6.8], "log10_prefactor": 16.2}], "CH3OH*": [{"step": "CH3OH* → CH3O* + H*", "rev-vdW-DF2": [-1.57, 0.25, 11.6, 11.7, 11.9], "r²SCAN+rVV10": [-1.69, 0.25, 11.5, 11.7, 11.8], "optB88-vdW": [-1.58, 0.28, 11.2, 11.4, 11.6], "RPBE": [-1.29, 0.41, 9.8, 10.3, 10.6], "bonds_at_the_saddle": "O–H 1.18 Å", "log10_prefactor": 13.9}, {"step": "CH3OH* → CH3OH(g)", "rev-vdW-DF2": [0.84, 0.84, 7.7, 9.1, 10.0], "r²SCAN+rVV10": [0.96, 0.96, 6.4, 8.0, 9.1], "optB88-vdW": [0.87, 0.87, 7.4, 8.8, 9.8], "RPBE": [0.27, 0.27, 13.0, 13.1, 13.1], "log10_prefactor": 16.5}, {"step": "CH3OH* → CH2OH* + H*", "rev-vdW-DF2": [-0.56, 0.69, 6.2, 7.2, 7.9], "r²SCAN+rVV10": [-0.66, 0.72, 6.0, 7.0, 7.7], "optB88-vdW": [-0.47, 0.78, 5.3, 6.4, 7.3], "RPBE": [-0.26, 0.91, 3.9, 5.3, 6.3], "bonds_at_the_saddle": "C–H 1.48 Å", "log10_prefactor": 13.3}], "PhEt*": [{"step": "PhEt* → cyclo[C(CHCH3)CHCHCHCHCH]* + H*", "rev-vdW-DF2": [-0.7, 0.19, 11.7, 11.8, 12.0], "r²SCAN+rVV10": [-0.85, 0.17, 11.9, 12.0, 12.1], "optB88-vdW": [-0.59, 0.24, 11.2, 11.4, 11.6], "RPBE": [-0.3, 0.37, 9.7, 10.3, 10.6], "bonds_at_the_saddle": "C–H 1.47 Å", "log10_prefactor": 13.5}, {"step": "PhEt* + O* → cyclo[C(CHCH3)CHCHCHCHCH]* + OH*", "rev-vdW-DF2": [0.41, 1.22, 0.4, 2.4, 3.9], "r²SCAN+rVV10": [0.32, 1.23, 0.3, 2.4, 3.8], "optB88-vdW": [0.53, 1.3, -0.5, 1.7, 3.3], "RPBE": [0.8, 1.5, -2.6, 0.0, 1.8], "bonds_at_the_saddle": "C–H 1.48 Å, H–O 1.20 Å", "log10_prefactor": 13.1}, {"step": "PhEt* → PhEt(g)", "rev-vdW-DF2": [2.65, 2.65, -10.4, -5.4, -2.0], "r²SCAN+rVV10": [2.95, 2.95, -13.6, -8.0, -4.2], "optB88-vdW": [2.48, 2.48, -8.6, -3.9, -0.7], "RPBE": [0.8, 0.8, 9.3, 10.8, 11.9], "log10_prefactor": 17.9}]}, "the_precursor_alone": {"about": "One dose and purge of the precursor on the clean face at 400 °C, in rev-vdW-DF2's simulation.", "gases_given_off_less_taken_up_per_nm2": {"H2(g)": 9.1, "Mo(PhEt)2(g)": -0.94, "cyclo[C(CCH)CHCHCHCHCH](g)": 0.095}, "left_on_each_nm2": {"C2*": 6.7, "C*": 0.86}, "one_of_its_routes": "Mo(PhEt)2(g) → Mo(s) + 10 H2(g) + 8 C2*", "steps": [{"step": "Mo(PhEt)2(g) → Mo(PhEt)2*", "values": "as above"}, {"step": "Mo(PhEt)2* → Mo(cyclo[C(CHCH3)CHCHCHCHCH])(PhEt)* + H*", "values": "as above"}, {"step": "Mo(cyclo[C(CHCH3)CHCHCHCHCH])(PhEt)* → Mo(PhEt)* + cyclo[C(CHCH3)CHCHCHCHCH]*", "values": "as above"}, {"step": "Mo(PhEt)* → Mo(cyclo[C(CHCH3)CHCHCHCHCH])* + H*", "values": "as above"}, {"step": "Mo(cyclo[C(CHCH3)CHCHCHCHCH])* → Mo* + cyclo[C(CHCH3)CHCHCHCHCH]*", "values": "as above"}, {"step": "cyclo[C(CHCH3)CHCHCHCHCH]* → cyclo[C(CHCH2)CHCHCHCHCH]* + H*", "times": "2", "values": "as above"}, {"step": "cyclo[C(CHCH2)CHCHCHCHCH]* → cyclo[C(CHCH)CHCHCHCHCH]* + H*", "times": "2", "values": "as above"}, {"step": "cyclo[C(CHCH)CHCHCHCHCH]* → cyclo[C(CCH)CHCHCHCHCH]* + H*", "times": "2", "values": "as above"}, {"step": "cyclo[C(CCH)CHCHCHCHCH]* → cyclo[C(CCH)CCHCHCHCH]* + H*", "times": "2", "values": "as above"}, {"step": "cyclo[C(CCH)CCHCHCHCH]* → cyclo[C(C)CCHCHCHCH]* + CH*", "times": "2", "values": "as above"}, {"step": "cyclo[C(C)CCHCHCHCH]* → CCHCHCHCHCC*", "times": "2", "values": "as above"}, {"step": "CCHCHCHCHCC* → CCHCHCCHCC* + H*", "times": "2", "values": "as above"}, {"step": "CCHCHCCHCC* → CHCCHCC* + CHC*", "times": "2", "values": "as above"}, {"step": "CHCCHCC* → CHCCH* + C2*", "times": "2", "values": "as above"}, {"step": "CHCCH* → CHC* + CH*", "times": "2", "values": "as above"}, {"step": "CHC* → C2* + H*", "times": "4", "values": "as above"}, {"step": "CH* → C* + H*", "times": "4", "rev-vdW-DF2": [-0.01, 1.11, 2.3, 4.2, 5.5], "r²SCAN+rVV10": [-0.03, 1.18, 1.5, 3.5, 4.9], "optB88-vdW": [0.04, 1.17, 1.6, 3.6, 5.0], "RPBE": [0.16, 1.24, 0.9, 3.0, 4.5], "bonds_at_the_saddle": "C–H 1.53 Å", "log10_prefactor": 13.9}, {"step": "2 C* → C2*", "times": "2", "rev-vdW-DF2": [-0.13, 1.65, -4.3, -1.3, 0.9], "r²SCAN+rVV10": [-0.1, 1.72, -5.0, -1.9, 0.4], "optB88-vdW": [-0.21, 1.57, -3.5, -0.6, 1.4], "RPBE": [-0.35, 1.39, -1.5, 1.1, 2.8], "bonds_at_the_saddle": "C–C 2.06 Å", "log10_prefactor": 13.2}, {"step": "2 H* → H2*, with no saddle by assumption", "times": "10", "values": "as above"}, {"step": "H2* → H2(g)", "times": "10", "values": "as above"}, {"step": "Mo* → Mo(s)", "values": "as above"}]}, "by_thermodynamics": {"about": "Each reactant's most favourable overall reaction by itself or with the film, whatever its rate, among the calculated solids and this network's gases, by rev-vdW-DF2's free energy at 300 °C.", "Mo(PhEt)2": {"reaction": "31 Mo(s) + Mo(PhEt)2(g) → 16 Mo2C(s) + 10 H2(g)", "electronic energy, and free energy at 200, 300 and 400 °C with each gas at 1 bar, in eV": {"rev-vdW-DF2": [-8.81, -16.41, -17.45, -18.54], "r²SCAN+rVV10": [-7.02, -14.62, -15.66, -16.75], "optB88-vdW": [-8.04, -15.63, -16.67, -17.76], "RPBE": [-4.61, -12.21, -13.25, -14.34]}, "agreement": "The functionals agree on the sign at 300 °C, where they differ by up to 4.20 eV, or 27% of its mean size."}, "O2": {"reaction": "Mo(s) + O2(g) → MoO2(s)", "electronic energy, and free energy at 200, 300 and 400 °C with each gas at 1 bar, in eV": {"rev-vdW-DF2": [-6.27, -5.32, -5.13, -4.94], "r²SCAN+rVV10": [-6.48, -5.53, -5.34, -5.15], "optB88-vdW": [-6.56, -5.61, -5.42, -5.23], "RPBE": [-5.19, -4.23, -4.04, -3.86]}, "agreement": "The functionals agree on the sign at 300 °C, where they differ by up to 1.38 eV, or 28% of its mean size."}, "CH3OH": {"reaction": "5/2 Mo(s) + CH3OH(g) → Mo2C(s) + 1/2 MoO2(s) + 2 H2(g)", "electronic energy, and free energy at 200, 300 and 400 °C with each gas at 1 bar, in eV": {"rev-vdW-DF2": [-1.41, -2.13, -2.19, -2.26], "r²SCAN+rVV10": [-1.32, -2.03, -2.09, -2.16], "optB88-vdW": [-1.53, -2.25, -2.31, -2.38], "RPBE": [-0.63, -1.35, -1.41, -1.48]}, "agreement": "The functionals agree on the sign at 300 °C, where they differ by up to 0.90 eV, or 45% of its mean size."}}, "decomposition_in_the_gas": {"method": "Single points in Gaussian bases in our DFT code, on PBE0-D3(BJ) structures, for the single steps that a search with the learned potential OrbMol-v2 found likeliest. Saddles have transition-state theory's rates, and bonds that break without one a ceiling, from rejoining at every collision. The rates are for 10 Pa of the vapour in 100 Pa of N2, and are forward ones alone, so less is lost where the products rejoin. Surfaces, chains and routes of several steps aren't counted, and can be far faster. Against 5 measured rates of silanes' and aluminium alkyls' eliminations at high pressure, the rates were off by a mean factor of 18.1 in ωB97M-V, 19.8 in PBE0-D3(BJ) and 86.0 in r²SCAN-D4. As free-energy barriers, in ωB97M-V, 8 differences between them of over 0.2 eV (0.68 on average) were 29% off, and 100% had the right sign. So ωB97M-V missed our pass mark (tenfold, with differences under 50% off and 85% right in sign). No transition metal's rate was checked, nor the slowing at low pressure. These rates aren't in the simulation.", "Mo(PhEt)2": {"fastest_at_400_°C": "Mo(PhEt)2 → Mo(cyclo[C(CH2)CHCHCHCHCH])(PhEt) + CH3", "log10 of a ceiling on the calculated channels' forward rate per second at 200, 300 and 400 °C": {"ωB97M-V": [-14.9, -8.8, -4.5], "PBE0-D3(BJ)": [-14.3, -8.4, -4.2], "r²SCAN-D4": [-11.4, -6.0, -2.1], "ωB97M(2)": [-17.5, -11.0, -6.4]}}, "O2": {"fastest_at_400_°C": "O2 → 2 O", "log10 of a ceiling on the calculated channels' forward rate per second at 200, 300 and 400 °C": {"ωB97M-V": [-48.3, -38.7, -32.0], "PBE0-D3(BJ)": [-49.1, -39.4, -32.5], "r²SCAN-D4": [-51.4, -41.2, -34.1], "ωB97M(2)": [-47.9, -38.4, -31.7], "CCSD(T)": [-45.8, -36.6, -30.2]}}, "CH3OH": {"fastest_at_400_°C": "CH3OH → CH3 + OH", "log10 of a ceiling on the calculated channels' forward rate per second at 200, 300 and 400 °C": {"ωB97M-V": [-27.2, -20.1, -15.0], "PBE0-D3(BJ)": [-26.3, -19.3, -14.4], "r²SCAN-D4": [-24.5, -17.9, -13.2], "ωB97M(2)": [-27.5, -20.3, -15.2], "CCSD(T)": [-26.8, -19.7, -14.8]}}}}, "simulated_growth": {"about": "Simulated every 25 °C. Growth is the metal's atoms a nm² in the last cycle, and counts from 0.15. It's unlimited, as in chemical vapour deposition, if it's over 30 or if a dose of the precursor by itself still deposits over a quarter as much after 200 to 1,900 s of it, on the shared steps, which lack any traps or routes that this cycle's add. That deposit may then still be changing, by tenfold or more. What one reactant deposits otherwise is named at about that share, and etching is a net loss of the metal. Such rates assume an endless supply of gas. Self-limited growth needn't be saturated, since the cycle may clear the residues that stop a reactant by itself. A window is where growth is self-limited, the metal's share of the deposit is within 9 at.% of the film's, the precursor doesn't go on depositing with its residues, and no foreign solid is named. One is named only if it's favoured at the end of every dose (in unlimited growth, of the precursor's), among the elements and the incomplete set of compounds, nearly all binary, that were calculated. The face also has to hold over one atom a nm² of each of its foreign elements, even if only in whole ligands, so a solid may be favoured within a window too. Of several, the one that gains most for each of its atoms is named, though another may be more stable. All four functionals put every checked deposition from a halide, a carbonyl or RuO4 too far uphill, by about half of its enthalpy's mean size, so a lack of growth, or etching, may be false even where they agree.", "doubt": "The precursor's carbon has no sink in the model's main runs, so any that stays shuts the face, and limits the growth by assumption. A lack of deposition by the precursor alone, or a window's upper end, is therefore no sign that it's stable. In the other limit, if its carbon can also become graphite with no barrier, which may be too easy, the precursor alone first goes on depositing at 200 °C in rev-vdW-DF2. Only bare C atoms and chains become graphite, so any other fragments can jam the face, and delay that by over 100 K. Near or below the simulated amounts of O*, DFT's layers rebuild the face or react, so their saturation is unsure, and a real face may go on reacting. Whether rev-vdW-DF2 has a window rests on which adsorbates are assumed to crowd each other.", "rev-vdW-DF2": {"outcomes": {"50 to 125 °C": "no growth of Mo, with solid MoO2 favoured", "150 °C": "no growth of Mo, with solid Mo2C favoured", "175 to 225 °C": "self-limited growth", "250 to 450 °C": "no growth of Mo", "475 to 650 °C": "self-limited growth"}, "°C": [100, 150, 200, 250, 300, 350, 400], "Mo in a cycle": [0, 0, 0.54, 0.081, 0.065, 0.068, 0.088], "Mo from the precursor alone, with no sink for its carbon": [0, 0, 0, 0, 0, 0, 0], "Mo from the precursor alone, if its residues can form solids, and its carbon graphite, with no barrier": [0, 0, 0.9, 5.1, 77, 740, 2900], "C left in broken ligands by its first dose": [19, 19, 19, 18, 14, 14, 14], "at_150_°C_where_the_cycles_give_no_growth": {"left_on_each_nm2": {"O*": 14, "H*": 7.8, "cyclo[C(CCH)CHCHCHCHCH]*": 1.9, "cyclo[C(CCH)CCHCHCHCH]*": 0.32}, "most_limiting_step": "cyclo[C(CCH)CCHCHCHCH]* → cyclo[C(C)CCHCHCHCH]* + CH*, in the dose and purge of O2. Its barrier on the bare face is 1.12 eV. Made ten times faster both ways, it raises the growth a few cycles later from 0.0038 to 0.76, the most of 28 tried that pile up no residue. Over the last 20 of 200 more cycles the mean growth is 0.76 with that haste, and 0.0041 without."}}, "r²SCAN+rVV10": {"outcomes": {"50 to 150 °C": "no growth of Mo, with solid MoO2 favoured", "175 to 200 °C": "no growth of Mo, with solid Mo2C favoured", "225 °C": "self-limited growth, with solid MoO2 favoured", "250 to 300 °C": "no growth of Mo, with solid MoO2 favoured", "325 to 525 °C": "no growth of Mo", "550 to 650 °C": "self-limited growth"}, "°C": [100, 150, 200, 250, 300, 350, 400], "Mo in a cycle": [0, 0, 0.037, 0.11, 0.048, 0.04, 0.043], "Mo from the precursor alone, with no sink for its carbon": [0, 0, 0, 0, 0, 0, 0], "Mo from the precursor alone, if its residues can form solids, and its carbon graphite, with no barrier": [0, 0, 0.012, 1.3, 8.1, 100, 700], "C left in broken ligands by its first dose": [20, 20, 20, 20, 18, 14, 14], "at_200_°C_where_the_cycles_give_no_growth": {"left_on_each_nm2": {"O*": 14, "H*": 10, "cyclo[C(CCH)CHCHCHCHCH]*": 1.9, "cyclo[C(CCH)CCHCHCHCH]*": 0.49}, "most_limiting_step": "H2* → H2(g), in the dose and purge of CH3OH. Its barrier on the bare face is 0.49 eV. Made ten times faster both ways, it raises the growth a few cycles later from 0.037 to 0.75, the most of 27 tried that pile up no residue. Over the last 20 of 200 more cycles the mean growth is 0.75 with that haste, and 0.037 without."}}, "optB88-vdW": {"outcomes": {"50 to 125 °C": "no growth of Mo, with solid MoO2 favoured", "150 to 175 °C": "self-limited growth", "200 °C": "self-limited growth, with solid MoO2 favoured", "225 °C": "self-limited growth", "250 to 300 °C": "no growth of Mo, with solid MoO2 favoured", "325 to 450 °C": "no growth of Mo", "475 to 625 °C": "self-limited growth", "650 °C": "self-limited growth; the precursor by itself deposits more if its residues can form MoC"}, "°C": [100, 150, 200, 250, 300, 350, 400], "Mo in a cycle": [0, 0.45, 0.74, 0.076, 0.046, 0.046, 0.058], "Mo from the precursor alone, with no sink for its carbon": [0, 0, 0, 0, 0, 0, 0], "Mo from the precursor alone, if its residues can form solids, and its carbon graphite, with no barrier": [0, 0, 1.1, 6.1, 95, 870, 2900], "C left in broken ligands by its first dose": [19, 19, 19, 16, 14, 14, 14], "at_125_°C_where_the_cycles_give_no_growth": {"left_on_each_nm2": {"O*": 14, "H*": 8.0, "cyclo[C(CCH)CHCHCHCHCH]*": 2.2, "cyclo[C(CCH)CCHCHCHCH]*": 0.15}, "most_limiting_step": "CO* + O* → CO2*, in the dose and purge of CH3OH. Its barrier on the bare face is 1.76 eV. Made ten times faster both ways, it raises the growth a few cycles later from 5.4e-07 to 3.9e-05, the most of 50 tried that pile up no residue. Over the last 20 of 200 more cycles the mean growth is 5.6e-05 with that haste, and 8.3e-07 without."}}, "RPBE": {"outcomes": {"50 °C": "no growth of Mo, with solid Mo4O11 favoured", "75 °C": "no growth of Mo, with solid MoO2 favoured", "100 to 650 °C": "no growth of Mo"}, "°C": [100, 150, 200, 250, 300, 350, 400], "Mo in a cycle": [0, 0, 0, 0, 0, 0, 0], "Mo from the precursor alone, with no sink for its carbon": [0, 0, 0, 0, 0, 0, 0], "Mo from the precursor alone, if its residues can form solids, and its carbon graphite, with no barrier": [0, 0, 0, 0, 0, 0, 0], "C left in broken ligands by its first dose": [0, 0, 0, 0, 0, 0, 0], "at_400_°C_where_the_cycles_give_no_growth": {"left_on_each_nm2": {"O*": 14, "C2*": 1.6, "C*": 0.39}, "most_limiting_step": "Mo(PhEt)2* → Mo(cyclo[C(CHCH3)CHCHCHCHCH])(PhEt)* + H*, in the dose and purge of Mo(PhEt)2. Its barrier on the bare face is 0.46 eV. Made ten times faster both ways, it raises the growth a few cycles later from 9.3e-05 to 0.00089, the most of 43 tried that pile up no residue. Over the last 20 of 200 more cycles the mean growth is 0.00089 with that haste, and 9.3e-05 without."}}, "rev-vdW-DF2, if every adsorbate crowds every other": {"50 to 100 °C": "no growth of Mo, with solid MoO2 favoured", "125 to 250 °C": "no growth of Mo, with solid C favoured", "275 to 575 °C": "no growth of Mo, with solid MoO2 favoured", "600 to 650 °C": "no growth of Mo, with solid MoO2 favoured; the precursor by itself deposits more if its residues can form MoC"}}, "one_simulated_cycle": {"about": "Cycle 6 of rev-vdW-DF2's simulation at 200 °C, on each nm². Only the largest amounts are given.", "doses": [{"dose": "Mo(PhEt)2", "gases_given_off_less_taken_up": {"H2(g)": 2.8, "CO(g)": 0.7, "Mo(PhEt)2(g)": -0.54, "PhEt(g)": 0.0079}, "left_after_its_purge": {"O*": 14, "C2*": 2.8, "C*": 2.0, "H*": 0.71, "cyclo[C(CCH)CCHCHCHCH]*": 0.64, "cyclo[C(CCH)CHCHCHCHCH]*": 0.3}}, {"dose": "O2", "gases_given_off_less_taken_up": {"O2(g)": -16, "CO2(g)": 16, "H2(g)": 2.8}, "left_after_its_purge": {"O*": 16, "H*": 0.25}}, {"dose": "CH3OH", "gases_given_off_less_taken_up": {"H2(g)": 2400, "CH3OH(g)": -1200, "CO(g)": 1200, "CO2(g)": 8.7}, "left_after_its_purge": {"O*": 14, "C2*": 2.6, "C*": 1.8, "H*": 0.68, "CO*": 0.67}}]}, "simulated_window_up_to_400_°C": {"rev-vdW-DF2": "175 to 225 °C", "r²SCAN+rVV10": "none", "optB88-vdW": "150 to 175 and 225 °C", "RPBE": "none", "agreement": "The functionals disagree on whether there is one.", "rev-vdW-DF2, if every adsorbate crowds every other": "none", "what the precursor's own deposition leaves of each window if its carbon can also become graphite with no barrier": {"rev-vdW-DF2": "175 °C", "optB88-vdW": "150 to 175 °C"}, "caveat": "Within rev-vdW-DF2's window, a long dose of the precursor by itself favours solid C. It might go on decomposing on that solid, which the model can't show, so a real window may end far lower.", "solids_within_a_cycle": "At 200 °C rev-vdW-DF2 favours solid MoC after Mo(PhEt)2, by 0.40 eV an atom; and MoO2 after O2, by 1.68 eV an atom; and MoC after CH3OH, by 0.32 eV an atom. The model keeps such atoms on top, for another dose to remove, so a real film may be less pure, or that solid.", "self-limited growth, without the window's other conditions": {"rev-vdW-DF2": "175 to 225 °C", "r²SCAN+rVV10": "225 °C", "optB88-vdW": "150 to 225 °C", "RPBE": "none"}}}